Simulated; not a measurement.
{"formula": "CaRuSi", "space_group": "P4/nmm", "property": "relaxed structure and formation energy", "method": {"name": "r²SCAN", "program": "dft", "known_error": "On alloys and other crystals with few anions or none in our tests, it missed measured formation enthalpies by 0.05 eV per atom and volumes by 1.5% on average. Its competing phases and elements may have used one too. Put on one zero, their energies agreed within 0.13 meV per atom in nine of ten, but about one magnetic run in fifty ended in another state."}, "notes": ["A learned potential took the relaxation's first steps, and DFT finished it. No distortion of lower symmetry was looked for, except any that an order of spins or orbitals brings, so the crystal may be unstable against one.", "The hull is built from a list of measured and predicted phases of these elements, in the same method. Most of those were relaxed by a learned potential and then loosely by DFT, which in a few left the potential's cell as it was.", "In our tests the cohesive energies of 22 transition metals missed by 0.4 eV per atom on average, and a compound carries its elements' errors in proportion.", "The states at the Fermi level are averaged over about 0.1 eV.", "The formation energy is relative to fcc Ca, hcp Ru and diamond Si.", "Our list of phases has no other structure of this formula, so none was compared."], "values": {"formation_energy_eV_per_atom": -0.721, "energy_above_hull_meV_per_atom": 0, "cohesive_energy_eV_per_atom": 5.07, "band_gap_eV": 0.0, "states_at_fermi_level_per_eV_per_atom": 0.32, "unenhanced_sommerfeld_coefficient_mJ_per_K2_per_mol_of_atoms": 0.76, "density_g_per_cm3": 4.68, "volume_Å3_per_atom": 20.01, "magnetic_order": "none", "dimensions_of_bonding": 3, "is_polar": false, "nearest_neighbours_Å": {"Ru–Si": 2.4, "Ca–Ru": 3.0}, "neighbours": {"Ca": "4 Ru at 3.00 Å, 6 Si (4 at 3.17, 1 at 3.23 and 1 at 3.40 Å) and 4 Ca at 3.84 Å", "Ru": "4 Si at 2.40 Å, 4 Ca at 3.00 Å and 4 Ru at 3.01 Å", "Si": "4 Ru at 2.40 Å and 6 Ca (4 at 3.17, 1 at 3.23 and 1 at 3.40 Å)"}, "shortest_distances_of_other_pairs_Å": {"Si–Si": 3.74}, "lowest_mixture_of_other_formulas": [{"formula": "CaRu2Si2", "space_group": "I4/mmm", "share_of_atoms": 0.833, "formation_energy_eV_per_atom": -0.786, "structure_is_by_analogy": true}, {"formula": "Ca", "share_of_atoms": 0.167}], "energy_above_that_mixture_meV_per_atom": -66}, "structure": {"origin_choice": 2, "cell": {"a": 4.254, "c": 6.634}, "sites": [["Ca", "2c", 0.25, 0.25, 0.3199], ["Ru", "2a", 0.75, 0.25, 0], ["Si", "2c", 0.25, 0.25, 0.8329]], "relaxed_in": "r²SCAN", "before_relaxation": {"source": "a calculated one, made by putting other elements into a structure from the Materials Project or the Crystallography Open Database and relaxing it with the learned potential PET-OMat", "space_group": "P4/nmm", "origin_choice": 2, "cell": {"a": 4.272, "c": 6.643}, "sites": [["Ca", "2c", 0.25, 0.25, 0.3246], ["Ru", "2a", 0.75, 0.25, 0], ["Si", "2c", 0.25, 0.25, 0.8325]]}}, "notes_on_the_results": {"notes": ["The relaxed crystal is itself among the listed phases, one from OQMD.", "No lower state came from starting with parallel spins."]}, "run_times": {"relaxation_and_ground_state": ["The learned potential PET-MAD, first guess at the structure, which DFT may not use (6 atoms): 9 s on 4 vCPUs (AMD EPYC).", "r²SCAN single point, 5 runs (6 atoms): from 4 s (256 k-points, light settings) to 13 s (256 k-points, spin-polarised, light settings) on 4 vCPUs, summing to 40 s.", "r²SCAN relaxation (6 atoms, 288 k-points, 5 steps): 15 s on 4 vCPUs (AMD EPYC 7R43).", "r²SCAN single point with band energies (6 atoms, 384 k-points, bands at 186 k-points): 11 s on 4 vCPUs (Intel Xeon Platinum 8488C).", "Together these used 5.0 vCPU-minutes."]}}